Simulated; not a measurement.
{"series": "Responses to fields and strains: Hf0.25Zr0.75O2 with n Ti on cation sites, in a cell of 32 formula units, stress-free", "what_changes": "the number n", "about": "These values are gathered from the members' own records, and the series may have further members that aren't given here. A pair of members is compared in the methods that have both. The methods disagree on it if two put it in opposite orders, each by more than any stated margin, and it's otherwise too close to tell if one is within that margin. Signs are counted likewise. A percentage is null where the mean size is within the margin. Agreement between methods doesn't show that they're right.", "quantities": [{"quantity": "the polar phase's mean static permittivity", "methods_and_checks": ["DFT, for one domain at 0 K, from structures that the learned potential PET-MAD proposed. Each functional has its own relaxations. Against measurements, the static permittivity of stress-free cells in r²SCAN+rVV10 had errors of −31 to +145% (8 values) in HfO2 and its alloys and −11 to +27% (6 values) in ZrO2 and its alloys."], "members": [{"member": "n = 0 (Zr24Hf8O64)", "r²SCAN+rVV10": 23.9, "r²SCAN": 24.7, "PBEsol": 25.3, "LDA": 23.6, "HSE06": 23.7}, {"member": "n = 1 (Zr24Hf7TiO64)", "r²SCAN+rVV10": 25.3, "r²SCAN": 26.2, "PBEsol": 26.6, "LDA": 24.7, "HSE06": 25.0}, {"member": "n = 2 (Zr23Hf7Ti2O64)", "r²SCAN+rVV10": 26.5, "r²SCAN": 27.5, "PBEsol": 27.9, "LDA": 25.6, "HSE06": 26.1}], "agreement": {"margin": 0.3, "all methods": {"on_each_member's_sign": {"agree": 3, "disagree": 0}, "on_each_pair's_order": {"agree": 3, "disagree": 0}}, "r²SCAN against r²SCAN+rVV10": {"on_each_member's_sign": {"agree": 3, "disagree": 0}, "on_each_pair's_order": {"agree": 3, "disagree": 0}, "mean_difference": 0.9, "mean_absolute_difference_as_percent_of_the_mean_size": 3.6, "mean_absolute_difference_in_changes_between_members_as_percent_of_their_mean_size": 7.7}, "PBEsol against r²SCAN+rVV10": {"on_each_member's_sign": {"agree": 3, "disagree": 0}, "on_each_pair's_order": {"agree": 3, "disagree": 0}, "mean_difference": 1.37, "mean_absolute_difference_as_percent_of_the_mean_size": 5.4, "mean_absolute_difference_in_changes_between_members_as_percent_of_their_mean_size": 3.8}, "LDA against r²SCAN+rVV10": {"on_each_member's_sign": {"agree": 3, "disagree": 0}, "on_each_pair's_order": {"agree": 3, "disagree": 0}, "mean_difference": -0.6, "mean_absolute_difference_as_percent_of_the_mean_size": 2.4, "mean_absolute_difference_in_changes_between_members_as_percent_of_their_mean_size": 23.1}, "HSE06 against r²SCAN+rVV10": {"on_each_member's_sign": {"agree": 3, "disagree": 0}, "on_each_pair's_order": {"agree": 3, "disagree": 0}, "mean_difference": -0.3, "mean_absolute_difference_as_percent_of_the_mean_size": 1.2, "mean_absolute_difference_in_changes_between_members_as_percent_of_their_mean_size": 7.7}}}, {"quantity": "the polar phase's e33, in C/m²", "methods_and_checks": ["DFT, for one domain at 0 K, from structures that the learned potential PET-MAD proposed. Each functional has its own relaxations. Signs are for an axis along the polarisation, as counted from the fluorite structure. This quantity wasn't checked against measurements in HfO2 or ZrO2."], "members": [{"member": "n = 0 (Zr24Hf8O64)", "r²SCAN+rVV10": -1.59, "r²SCAN": -1.43, "PBEsol": -1.5, "LDA": -1.69, "HSE06": -1.38}, {"member": "n = 1 (Zr24Hf7TiO64)", "r²SCAN+rVV10": -1.76, "r²SCAN": -1.69, "PBEsol": -1.64, "LDA": -1.75, "HSE06": -1.59}, {"member": "n = 2 (Zr23Hf7Ti2O64)", "r²SCAN+rVV10": -1.95, "r²SCAN": -1.95, "PBEsol": -1.79, "LDA": -1.8, "HSE06": -1.73}], "agreement": {"margin": 0.015, "all methods": {"on_each_member's_sign": {"agree": 3, "disagree": 0}, "on_each_pair's_order": {"agree": 3, "disagree": 0}}, "r²SCAN against r²SCAN+rVV10": {"on_each_member's_sign": {"agree": 3, "disagree": 0}, "on_each_pair's_order": {"agree": 3, "disagree": 0}, "mean_difference": 0.0767, "mean_absolute_difference_as_percent_of_the_mean_size": 4.3, "mean_absolute_difference_in_changes_between_members_as_percent_of_their_mean_size": 44.4}, "PBEsol against r²SCAN+rVV10": {"on_each_member's_sign": {"agree": 3, "disagree": 0}, "on_each_pair's_order": {"agree": 3, "disagree": 0}, "mean_difference": 0.123, "mean_absolute_difference_as_percent_of_the_mean_size": 7.0, "mean_absolute_difference_in_changes_between_members_as_percent_of_their_mean_size": 19.4}, "LDA against r²SCAN+rVV10": {"on_each_member's_sign": {"agree": 3, "disagree": 0}, "on_each_pair's_order": {"agree": 3, "disagree": 0}, "mean_difference": 0.02, "mean_absolute_difference_as_percent_of_the_mean_size": 4.9, "mean_absolute_difference_in_changes_between_members_as_percent_of_their_mean_size": 69.4}, "HSE06 against r²SCAN+rVV10": {"on_each_member's_sign": {"agree": 3, "disagree": 0}, "on_each_pair's_order": {"agree": 3, "disagree": 0}, "mean_difference": 0.2, "mean_absolute_difference_as_percent_of_the_mean_size": 11.3, "mean_absolute_difference_in_changes_between_members_as_percent_of_their_mean_size": 13.9}}}, {"quantity": "the polar phase's d33 with its plane clamped, in pm/V", "methods_and_checks": ["DFT, for one domain at 0 K, from structures that the learned potential PET-MAD proposed. Each functional has its own relaxations. Signs are for an axis along the polarisation, as counted from the fluorite structure. This quantity wasn't checked against measurements in HfO2 or ZrO2."], "members": [{"member": "n = 0 (Zr24Hf8O64)", "r²SCAN+rVV10": -4.15, "r²SCAN": -3.69, "PBEsol": -4.05, "LDA": -4.45, "HSE06": -3.43}, {"member": "n = 1 (Zr24Hf7TiO64)", "r²SCAN+rVV10": -4.7, "r²SCAN": -4.52, "PBEsol": -4.51, "LDA": -4.65, "HSE06": -4.11}, {"member": "n = 2 (Zr23Hf7Ti2O64)", "r²SCAN+rVV10": -5.28, "r²SCAN": -5.34, "PBEsol": -5.0, "LDA": -4.8, "HSE06": -4.55}], "agreement": {"margin": 0.05, "all methods": {"on_each_member's_sign": {"agree": 3, "disagree": 0}, "on_each_pair's_order": {"agree": 3, "disagree": 0}}, "r²SCAN against r²SCAN+rVV10": {"on_each_member's_sign": {"agree": 3, "disagree": 0}, "on_each_pair's_order": {"agree": 3, "disagree": 0}, "mean_difference": 0.193, "mean_absolute_difference_as_percent_of_the_mean_size": 5.0, "mean_absolute_difference_in_changes_between_members_as_percent_of_their_mean_size": 46.0}, "PBEsol against r²SCAN+rVV10": {"on_each_member's_sign": {"agree": 3, "disagree": 0}, "on_each_pair's_order": {"agree": 3, "disagree": 0}, "mean_difference": 0.19, "mean_absolute_difference_as_percent_of_the_mean_size": 4.0, "mean_absolute_difference_in_changes_between_members_as_percent_of_their_mean_size": 15.9}, "LDA against r²SCAN+rVV10": {"on_each_member's_sign": {"agree": 3, "disagree": 0}, "on_each_pair's_order": {"agree": 3, "disagree": 0}, "mean_difference": 0.0767, "mean_absolute_difference_as_percent_of_the_mean_size": 5.9, "mean_absolute_difference_in_changes_between_members_as_percent_of_their_mean_size": 69.0}, "HSE06 against r²SCAN+rVV10": {"on_each_member's_sign": {"agree": 3, "disagree": 0}, "on_each_pair's_order": {"agree": 3, "disagree": 0}, "mean_difference": 0.68, "mean_absolute_difference_as_percent_of_the_mean_size": 14.4, "mean_absolute_difference_in_changes_between_members_as_percent_of_their_mean_size": 12.4}}}, {"quantity": "the tetragonal phase's mean static permittivity", "methods_and_checks": ["DFT, for one domain at 0 K, from structures that the learned potential PET-MAD proposed. Each functional has its own relaxations. Against measurements, the static permittivity of stress-free cells in r²SCAN+rVV10 had errors of −31 to +145% (8 values) in HfO2 and its alloys and −11 to +27% (6 values) in ZrO2 and its alloys."], "members": [{"member": "n = 0 (Zr24Hf8O64)", "r²SCAN+rVV10": 53.5, "r²SCAN": 65.2, "PBEsol": 56.6, "LDA": 42.8, "HSE06": 56.9}, {"member": "n = 1 (Zr24Hf7TiO64)", "r²SCAN+rVV10": 52.3, "r²SCAN": 62.5, "PBEsol": 55.2, "LDA": 42.6, "HSE06": 55.1}, {"member": "n = 2 (Zr23Hf7Ti2O64)", "note": "Its own record lists a doubt. In r²SCAN+rVV10 the tetragonal cell would deform if it were wholly free, so its permittivity is only that of a held cell. The other methods weren't tested for that.", "PBEsol": 60.5, "LDA": 45.6, "HSE06": 58.9}]}, {"quantity": "the monoclinic phase's mean static permittivity", "methods_and_checks": ["DFT, for one domain at 0 K, from structures that the learned potential PET-MAD proposed. Each functional has its own relaxations. Against measurements, the static permittivity of stress-free cells in r²SCAN+rVV10 had errors of −31 to +145% (8 values) in HfO2 and its alloys and −11 to +27% (6 values) in ZrO2 and its alloys."], "members": [{"member": "n = 0 (Zr24Hf8O64)", "r²SCAN+rVV10": 19.1, "r²SCAN": 19.5, "PBEsol": 20.0, "LDA": 19.0, "HSE06": 18.7}, {"member": "n = 1 (Zr24Hf7TiO64)", "r²SCAN+rVV10": 19.9, "r²SCAN": 20.2, "PBEsol": 20.7, "LDA": 19.6, "HSE06": 19.5}, {"member": "n = 2 (Zr23Hf7Ti2O64)", "r²SCAN+rVV10": 20.5, "r²SCAN": 20.8, "PBEsol": 21.2, "LDA": 20.1, "HSE06": 20.3}], "agreement": {"margin": 0.2, "all methods": {"on_each_member's_sign": {"agree": 3, "disagree": 0}, "on_each_pair's_order": {"agree": 3, "disagree": 0}}, "r²SCAN against r²SCAN+rVV10": {"on_each_member's_sign": {"agree": 3, "disagree": 0}, "on_each_pair's_order": {"agree": 3, "disagree": 0}, "mean_difference": 0.333, "mean_absolute_difference_as_percent_of_the_mean_size": 1.7, "mean_absolute_difference_in_changes_between_members_as_percent_of_their_mean_size": 7.1}, "PBEsol against r²SCAN+rVV10": {"on_each_member's_sign": {"agree": 3, "disagree": 0}, "on_each_pair's_order": {"agree": 3, "disagree": 0}, "mean_difference": 0.8, "mean_absolute_difference_as_percent_of_the_mean_size": 4.0, "mean_absolute_difference_in_changes_between_members_as_percent_of_their_mean_size": 14.3}, "LDA against r²SCAN+rVV10": {"on_each_member's_sign": {"agree": 3, "disagree": 0}, "on_each_pair's_order": {"agree": 3, "disagree": 0}, "mean_difference": -0.267, "mean_absolute_difference_as_percent_of_the_mean_size": 1.3, "mean_absolute_difference_in_changes_between_members_as_percent_of_their_mean_size": 21.4}, "HSE06 against r²SCAN+rVV10": {"on_each_member's_sign": {"agree": 3, "disagree": 0}, "on_each_pair's_order": {"agree": 3, "disagree": 0}, "mean_difference": -0.333, "mean_absolute_difference_as_percent_of_the_mean_size": 1.7, "mean_absolute_difference_in_changes_between_members_as_percent_of_their_mean_size": 14.3}}}]}